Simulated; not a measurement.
{"formula": "CsBe2(HPO4)(PO4)", "space_group": "P-1", "property": "refractive index and optical absorption", "method": {"name": "r²SCAN by independent particles, moved to HSE06's gap, without excitons, local fields, phonons or spin–orbit coupling", "program": "dft", "known_error": "In our tests on 54 crystals with direct gaps over 1.2 eV, it missed the refractive index measured below the gap by 3% on average, while Abbe numbers were about a quarter too high, and absorption near the edge was often only half the measured."}, "notes": ["The onsets share the error of HSE06's gap. In our tests on 19 crystals other than halides to which it gave over 6 eV, HSE06 missed the measured gap, mostly an edge of absorption, by 0.65 eV on average, and was usually too narrow.", "The remaining notes are on the crystal's structure and ground state.", "The gap in r²SCAN is typically 20 to 30% too narrow, by our tests."], "structure": {"cell": {"a": 4.896, "b": 10.746, "c": 13.047, "alpha": 92.51, "beta": 92.49, "gamma": 91}, "sites": [["Cs", "2i", 0.2337, 0.2445, 0.3292], ["Cs", "2i", 0.2455, 0.7778, 0.1548], ["Be", "2i", 0.1659, 0.4317, 0.0429], ["Be", "2i", 0.2203, 0.9533, 0.8718], ["Be", "2i", 0.2877, 0.3314, 0.6644], ["Be", "2i", 0.316, 0.9351, 0.4626], ["H", "2i", 0.2303, 0.5034, 0.5493], ["H", "2i", 0.3311, 0.7251, 0.845], ["P", "2i", 0.1869, 0.0563, 0.6628], ["P", "2i", 0.2216, 0.6692, 0.457], ["P", "2i", 0.2778, 0.1534, 0.0425], ["P", "2i", 0.326, 0.5209, 0.84], ["O", "2i", 0.0809, 0.3651, 0.568], ["O", "2i", 0.091, 0.0957, 0.1187], ["O", "2i", 0.1106, 0.9733, 0.373], ["O", "2i", 0.1521, 0.517, 0.937], ["O", "2i", 0.1965, 0.288, 0.0218], ["O", "2i", 0.2301, 0.1922, 0.6986], ["O", "2i", 0.2257, 0.4226, 0.7619], ["O", "2i", 0.2591, 0.8014, 0.5029], ["O", "2i", 0.2731, 0.9718, 0.7485], ["O", "2i", 0.2746, 0.0814, 0.939], ["O", "2i", 0.2741, 0.652, 0.7955], ["O", "2i", 0.3112, 0.5884, 0.5501], ["O", "2i", 0.3628, 0.0324, 0.5664], ["O", "2i", 0.3748, 0.4927, 0.1277], ["O", "2i", 0.3972, 0.645, 0.3657], ["O", "2i", 0.4254, 0.8417, 0.9095]], "relaxed_in": "r²SCAN", "starting_structure": "a calculated one from the Materials Project"}, "values": {"refractive_index_at_long_wavelengths": 1.58, "electronic_permittivity": 2.49, "refractive_index_at_589_nm": 1.59, "refractive_index_at_589_nm_by_polarisation": {"at 34° from a": 1.58, "at 25° from c": 1.58, "at 43° from b": 1.6}, "birefringence_at_long_wavelengths": 0.022, "birefringence_at_589_nm": 0.022, "abbe_number": 89, "onset_of_direct_absorption_at_1_per_μm_eV": 8.94, "onset_above_band_gap_eV": 1.39, "onset_of_direct_absorption_at_10_per_μm_eV": 9.52, "direct_absorption_at_589_nm_per_μm": 0, "efficiency_of_an_ideal_solar_cell_0.5_μm_thick_by_direct_absorption_percent": 0.0}, "ground_state": {"method": "r²SCAN", "program": "dft", "energy_above_hull_meV_per_atom": 0, "magnetic_order": "none"}, "notes_on_the_results": {"notes": ["Every transition is moved up by 1.12 eV, which makes the least direct gap 7.56 eV, as in HSE06. That is also its band gap.", "The transition across r²SCAN's least direct gap, at Γ, is forbidden or nearly so: its Kane energy 2|p|²/m is under 0.01 eV. The first transition at that point whose mean Kane energy is 1 eV or more lies 1.52 eV higher.", "Direct absorption that is under 1 per μm, but can still matter in a thick piece, begins at the least direct gap of 7.56 eV.", "Some polarisation reaches 1 per μm at 8.85 eV, and at 9.03 eV all of them do, a spread of 0.18 eV. The first polarisation lies at 22° from b and the last at 40° from a, 79° apart.", "Up to 15 eV, the mean ε₂, smoothed by 0.1 eV, has a peak of 2.8 at 12.4 eV."]}, "run_times": {"this_property": ["HSE06 single point with band energies (56 atoms, 8 k-points, bands at 5 k-points): 39 s on 32 vCPUs (AMD EPYC).", "r²SCAN single point with independent-particle optics (56 atoms, 32 k-points, 307 bands, k·p interpolation between the k-points): 74 s on 16 vCPUs (AMD EPYC).", "r²SCAN single point with independent-particle optics (56 atoms, 32 k-points, 1 k-point for the optics, 107 empty bands): 42 s on 16 vCPUs (AMD EPYC).", "Together these used 52 vCPU-minutes."]}}